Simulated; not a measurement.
{"formula": "AsOF", "space_group": "P2_1/c", "property": "refractive index and optical absorption", "method": {"name": "r²SCAN+rVV10 by independent particles, moved to HSE06's gap, without excitons, local fields, phonons or spin–orbit coupling", "program": "dft", "known_error": "In our tests on 54 crystals with direct gaps over 1.2 eV, it missed the refractive index measured below the gap by 3% on average, while Abbe numbers were about a quarter too high, and absorption near the edge was often only half the measured."}, "notes": ["Local fields would lower the index and the absorption most for light polarised perpendicular to its chains.", "Coordinates of k are in the reciprocal axes of the conventional cell.", "The remaining notes are on the crystal's structure and ground state.", "The gap in r²SCAN+rVV10 is typically 20 to 30% too narrow, by our tests."], "caution": "The crystal's structure or ground state is in some doubt; see the notes after the results.", "values": {"refractive_index_at_long_wavelengths": 1.75, "electronic_permittivity": 3.08, "refractive_index_at_589_nm": 1.79, "refractive_index_at_589_nm_by_polarisation": {"at 28° from a": 1.7, "at 50° from c": 1.79, "along b": 1.86}, "birefringence_at_long_wavelengths": 0.146, "birefringence_at_589_nm": 0.159, "abbe_number": 35, "onset_of_direct_absorption_at_1_per_μm_eV": 5.42, "onset_above_band_gap_eV": 0.02, "onset_of_direct_absorption_at_10_per_μm_eV": 5.91, "direct_absorption_at_589_nm_per_μm": 0, "efficiency_of_an_ideal_solar_cell_0.5_μm_thick_by_direct_absorption_percent": 0.0}, "structure": {"cell": {"a": 4.921, "b": 4.515, "c": 9.194, "beta": 111.96}, "sites": [["As", "4e", 0.2406, 0.2188, 0.3123], ["O", "4e", 0.1313, 0.6572, 0.7767], ["F", "4e", 0.246, 0.2273, 0.5069]], "relaxed_in": "r²SCAN+rVV10", "starting_structure": "a calculated one, made by putting other elements into a structure from the Materials Project or the Crystallography Open Database and relaxing it with the learned potential PET-OMat"}, "ground_state": {"method": "r²SCAN+rVV10", "program": "dft", "energy_above_hull_meV_per_atom": 0, "magnetic_order": "none"}, "notes_on_the_results": {"notes": ["Every transition is moved up by 0.90 eV, which makes the least direct gap 5.42 eV, as in HSE06. The band gap in HSE06 is 5.40 eV, and without phonons nothing is absorbed between the two.", "The transition across r²SCAN+rVV10's least direct gap, at a point near k = (0.3, 0, 0.12), is allowed: its Kane energy 2|p|²/m is 1.32 eV, as a mean over polarisations.", "Some polarisation reaches 1 per μm at 5.42 eV, and at 5.63 eV all of them do, a spread of 0.21 eV. The first polarisation lies perpendicular to the ab plane and the last along b, 90° apart.", "Up to 12 eV, the mean ε₂, smoothed by 0.1 eV, has peaks of 3.9 at 7.4 eV and 3.4 at 9.5 eV.", "The onsets share the error of HSE06's gap. In our tests on crystals other than halides to which it gave 4 to 6 eV, HSE06 missed 14 measured band gaps by 0.4 eV on average, nearly always too narrow, and 28 edges of absorption by as much, either way.", "The remaining notes are on the crystal's structure and ground state.", "The crystal's relaxation moved far from the starting structure."]}, "run_times": {"this_property": ["HSE06 single point with band energies (12 atoms, 24 k-points, bands at 5 k-points): 8 s on 16 vCPUs (AMD EPYC).", "r²SCAN+rVV10 single point with independent-particle optics (12 atoms, 90 k-points, 45-point k-mesh for the optics, 96 bands, k·p interpolation between the k-points): 42 s on 4 vCPUs (Intel Xeon).", "r²SCAN+rVV10 single point with independent-particle optics (12 atoms, 90 k-points, 1 k-point for the optics, 25 empty bands): 26 s on 4 vCPUs (Intel Xeon).", "Together these used 6.7 vCPU-minutes."]}}